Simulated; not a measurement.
{"series": "Loss of OiPr from Ti(OiPr)2Z2 as a radical, in the gas", "what_changes": "the ligand Z, which stays", "about": "These values are gathered from the members' own records, and the series may have further members that aren't given here. A pair of members is compared in the methods that have both. The methods disagree on it if two put it in opposite orders, each by more than any stated margin, and it's otherwise too close to tell if one is within that margin. Signs are counted likewise. A percentage is null where the mean size is within the margin. Agreement between methods doesn't show that they're right.", "quantities": [{"quantity": "the reaction's enthalpy at 298 K, in kJ/mol", "methods_and_checks": ["Single points, in Gaussian bases, on PBE0-D3(BJ) structures, with shared vibrational and spin–orbit terms. CCSD(T) is in a triple-zeta basis, with MP2's correction to quadruple zeta. A member may never have been made. The check that follows covers only the members that are marked as within it. On 30 measured transition metals' bond enthalpies (nearly all to F, Cl or methyl, and none of them to Zr or Hf), ωB97M-V is off by a mean of 18 kJ/mol (4.8%), and passes the marks that were set beforehand."], "members": [{"member": "TiCp2(OiPr)2 (Z = Cp)", "ωB97M-V": 263.4, "PBE0-D3(BJ)": 262.3, "r²SCAN-D4": 287.5, "ωB97M(2)": 298.7}, {"member": "TiCl2(OiPr)2 (Z = Cl)", "note": "ωB97M-V's reaction energy is 38 kJ/mol below CCSD(T)'s 431 (both electronic), so the main value is unsure.", "ωB97M-V": 382.1, "PBE0-D3(BJ)": 386.4, "r²SCAN-D4": 410.3, "ωB97M(2)": 412.2, "CCSD(T)": 419.9}, {"member": "Ti(NMe2)2(OiPr)2 (Z = NMe2, dimethylamido)", "note": "ωB97M-V's reaction energy is 32 kJ/mol below CCSD(T)'s 462 (both electronic), so the main value is unsure.", "ωB97M-V": 418.7, "PBE0-D3(BJ)": 415.0, "r²SCAN-D4": 431.7, "ωB97M(2)": 441.7, "CCSD(T)": 451.1}], "agreement": {"margin": 4.0, "all methods": {"on_each_member's_sign": {"agree": 3, "disagree": 0}, "on_each_pair's_order": {"agree": 3, "disagree": 0}}, "PBE0-D3(BJ) against ωB97M-V": {"on_each_member's_sign": {"agree": 3, "disagree": 0}, "on_each_pair's_order": {"agree": 3, "disagree": 0}, "mean_difference": -0.167, "mean_absolute_difference_as_percent_of_the_mean_size": 0.9, "mean_absolute_difference_in_changes_between_members_as_percent_of_their_mean_size": 5.2}, "r²SCAN-D4 against ωB97M-V": {"on_each_member's_sign": {"agree": 3, "disagree": 0}, "on_each_pair's_order": {"agree": 3, "disagree": 0}, "mean_difference": 21.8, "mean_absolute_difference_as_percent_of_the_mean_size": 6.1, "mean_absolute_difference_in_changes_between_members_as_percent_of_their_mean_size": 9.8}, "ωB97M(2) against ωB97M-V": {"on_each_member's_sign": {"agree": 3, "disagree": 0}, "on_each_pair's_order": {"agree": 3, "disagree": 0}, "mean_difference": 29.5, "mean_absolute_difference_as_percent_of_the_mean_size": 8.3, "mean_absolute_difference_in_changes_between_members_as_percent_of_their_mean_size": 7.9}, "CCSD(T) against ωB97M-V": {"on_each_member's_sign": {"agree": 2, "disagree": 0}, "on_each_pair's_order": {"agree": 1, "disagree": 0}, "mean_difference": 35.1, "mean_absolute_difference_as_percent_of_the_mean_size": 8.8, "mean_absolute_difference_in_changes_between_members_as_percent_of_their_mean_size": 14.8}}}, {"quantity": "the length of the bond that breaks, in Å", "methods_and_checks": ["Relaxed in PBE0-D3(BJ), in the DFT code. On 33 measured gas-phase bond lengths, PBE0-D3(BJ) is off by a mean of 0.009 Å (0.5%), and passes the marks that were set beforehand."], "members": [{"member": "TiCp2(OiPr)2 (Z = Cp)", "PBE0-D3(BJ)": 1.844}, {"member": "TiCl2(OiPr)2 (Z = Cl)", "PBE0-D3(BJ)": 1.748}, {"member": "Ti(NMe2)2(OiPr)2 (Z = NMe2, dimethylamido)", "PBE0-D3(BJ)": 1.805}]}]}